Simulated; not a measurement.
{"formula": "BaCa(CO3)2", "space_group": "P321", "property": "relaxed structure and formation energy", "method": {"name": "r²SCAN", "program": "dft", "known_error": "On oxides and halides in our tests, it missed measured formation enthalpies by 0.07 eV per atom and volumes by 1% on average. Its competing phases and elements may have used any of our builds. Put on one zero, their energies agreed within 0.13 meV per atom in nine of ten, but about one magnetic run in fifty ended in another state."}, "notes": ["A learned potential took the relaxation's first steps, and DFT finished it. No distortion of lower symmetry was looked for, except any that an order of spins or orbitals brings, so the crystal may be unstable against one.", "The hull is built from a list of measured and predicted phases of these elements, in the same method. Most of those were relaxed by a learned potential and then loosely by DFT, which in a few left the potential's cell as it was.", "A label such as C1 counts that element's sites, in the structure's order.", "The formation energy is relative to bcc Ba, fcc Ca, graphite and O₂ molecules.", "The gap in r²SCAN is typically 20 to 30% too narrow, by our tests."], "values": {"formation_energy_eV_per_atom": -2.441, "energy_above_hull_meV_per_atom": 0, "cohesive_energy_eV_per_atom": 6.08, "band_gap_eV": 4.79, "gap_is_direct": true, "least_direct_gap_eV": 4.79, "density_g_per_cm3": 3.7, "volume_Å3_per_atom": 13.35, "magnetic_order": "none", "dimensions_of_bonding": 3, "is_polar": false, "nearest_neighbours_Å": {"C–O": 1.29, "Ca–O": 2.37, "Ba–O": 2.79}, "neighbours": {"Ba": "10 O at 2.79 to 2.87 Å", "Ca": "8 O at 2.37 to 2.58 Å", "C1, C2 and C3": "3 O at 1.29 Å", "O1 and O2": "1 C at 1.29 Å, 1 Ca at 2.37 to 2.46 Å and 2 Ba at 2.80 to 2.87 Å", "O3": "1 C at 1.29 Å, 2 Ca at 2.54 and 2.58 Å and 1 Ba at 2.79 Å"}, "shortest_distances_of_other_pairs_Å": {"Ba–C": 3.16}, "lowest_mixture_of_other_formulas": [{"formula": "BaCO3", "space_group": "Pnma", "share_of_atoms": 0.5, "formation_energy_eV_per_atom": -2.45, "structure_is_from": "the Materials Project"}, {"formula": "CaCO3", "space_group": "R-3c", "share_of_atoms": 0.5, "formation_energy_eV_per_atom": -2.433, "structure_is_from": "the Materials Project"}], "energy_above_that_mixture_meV_per_atom": 0}, "measured": ["Measured at an unlisted temperature: a = 8.692 Å and c = 6.148 Å (Neues Jahrbuch für Mineralogie, Monatshefte, page 353, 1980; COD 9009294). The relaxed volume is 0.4% smaller. In the measured cell, the relaxed fractional coordinates put every atom within 0.07 Å of its measured place. One C atom's 3 nearest O in the measured crystal lie at a mean of 1.35 Å, and in the relaxed one the same atoms lie at a mean of 1.29 Å. Either the calculation or the measurement may be at fault, since published coordinates are often much less sure than the cell.", "Measured: density 3.62 g/cm³ (paralstonite, X-ray density, X-ray cell).", "Measured: density 3.75 g/cm³ (paralstonite).", "Measured: volume 13.41 Å³/atom (diffraction)."], "structure": {"cell": {"a": 8.69, "c": 6.125}, "sites": [["Ba", "3e", 0.3122, 0, 0], ["Ca", "3f", 0.6387, 0, 0.5], ["C", "2c", 0, 0, 0.2656], ["C", "2d", "1/3", "2/3", 0.1833], ["C", "2d", "1/3", "2/3", 0.6439], ["O", "6g", 0.0051, 0.8547, 0.2593], ["O", "6g", 0.1791, 0.6539, 0.1807], ["O", "6g", 0.1902, 0.5139, 0.6401]], "relaxed_in": "r²SCAN", "before_relaxation": {"source": "a measured one from the Crystallography Open Database", "space_group": "P321", "cell": {"a": 8.692, "c": 6.148}, "sites": [["Ba", "3e", 0.313, 0, 0], ["Ca", "3f", 0.6414, 0, 0.5], ["C", "2c", 0, 0, 0.267], ["C", "2d", "1/3", "2/3", 0.183], ["C", "2d", "1/3", "2/3", 0.644], ["O", "6g", 0.001, 0.851, 0.255], ["O", "6g", 0.173, 0.656, 0.178], ["O", "6g", 0.191, 0.514, 0.645]]}}, "notes_on_the_results": {"notes": ["Through its 10 O, Ba shares edges with 2 Ba, 6 Ca and 4 C, and corners with 4 Ba and 2 C. Through its 8 O, Ca shares edges with 6 Ba and 2 C, and corners with 4 Ca and 4 C. Through their 3 O, C1 and C2 each share edges with 3 Ba, and corners with 3 Ca. Through its 3 O, C3 shares edges with 3 Ca, and corners with 3 Ba.", "Another structure of this formula, one from the Materials Project in space group P2_1/m, lies 3 meV per atom below the crystal, which counts as a tie, and has nearly the same volume.", "The relaxed crystal is itself among the listed phases, one from the Materials Project, and the Materials Project or the COD lists a sample in its space group.", "No moments survive from a start with parallel spins.", "The band gap is direct, at Γ. The valence bands are as high at A, to within 0.01 eV."]}, "run_times": {"relaxation_and_ground_state": ["The learned potential PET-MAD, first guess at the structure, which DFT may not use (30 atoms): 13 s on 4 vCPUs (AMD EPYC).", "r²SCAN single point (30 atoms, 36 k-points, spin-polarised): 38 s on 4 vCPUs (AMD EPYC).", "r²SCAN single point (30 atoms, 150 k-points): 16 s on 16 vCPUs (AMD EPYC).", "r²SCAN relaxation (30 atoms, 36 k-points, 5 steps): 13 s on 16 vCPUs (AMD EPYC).", "r²SCAN single point with band energies, 2 runs (30 atoms, 36 k-points): 14 s (bands at 17 k-points) and 24 s (bands at 57 k-points) on 16 vCPUs (AMD EPYC).", "Together these used 21 vCPU-minutes."]}}